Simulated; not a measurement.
{"formula": "HfNb3Co8", "space_group": "P3m1", "property": "orbital make-up of the electronic states", "method": {"name": "r²SCAN, with Löwdin's projections of the states", "program": "our DFT code", "known_error": "In our tests on 61 crystals, our DFT code and VASP agreed within 0.05 eV on a centre and 1 point on a share nine times in ten, but another choice of orbitals often changes a share by 10 to 60% of itself, and typically moves a centre by 0.1 eV, or by 0.3 for an early metal's d and 0.7 for a metal's p."}, "notes": ["Our DFT code projects the states on free atoms' orbitals, made orthogonal by Löwdin's method, and our own script averages over energy, so counts and shares are approximate.", "A shell's centre is the mean energy of the middle 80% of its filled states, over all its element's atoms, and its marks are the means around their 10% and 90% points. Its count includes its share of the bonds, so a formally empty shell has one too.", "Energies are from the Fermi level, and states are counted down to −12 eV, or −17 for Hf 5d and Nb 4d. A shell may have gaps between its marks, so its centre is a mean and needn't be a level. Weight in a distant band can pull a mark far out, and the centre too.", "Densities of states are of both spins, and are converged to about 5%, except beside narrow peaks and in dips. Those at the Fermi level are averaged over about 0.1 eV, so beside a steep edge they take in its tail.", "The rest of the states lies in shells that aren't named, such as most elements' outer s, or in no orbital, as between the atoms. Most metals' empty p shells aren't projected on, so their neighbours' counts and shares take in part of that weight.", "These states are calculated without spin–orbit coupling, which would split Hf 5d.", "The remaining notes are on the crystal's structure and ground state.", "r²SCAN puts the magnetic metals Cr, Fe and Co too low in energy beside many of their compounds, so one that has been made can seem unstable, most of all where that element is among its competing phases.", "r²SCAN can give a metal moments that are too large, or that the real one lacks, and can choose the wrong order."], "structure": {"cell": {"a": 4.814, "c": 7.864}, "sites": [["Hf", "1a", 0, 0, 0], ["Nb", "1a", 0, 0, 0.3865], ["Nb", "1b", "1/3", "2/3", 0.4899], ["Nb", "1b", "1/3", "2/3", 0.8597], ["Co", "1c", "2/3", "1/3", 0.4398], ["Co", "1c", "2/3", "1/3", 0.9418], ["Co", "3d", 0.4976, 0.5024, 0.1854], ["Co", "3d", 0.8361, 0.1639, 0.688]], "relaxed_in": "r²SCAN", "starting_structure": "a calculated one from the Alexandria database"}, "values": {"filled_shells": {"Hf 5d": {"electrons_per_atom": 3.2, "centre_eV": -2.8, "lower_mark_eV": -5.1, "upper_mark_eV": -0.5}, "Nb 4d": {"electrons_per_atom": 4.4, "centre_eV": -2.36, "lower_mark_eV": -4.9, "upper_mark_eV": -0.3}, "Co 3d": {"electrons_per_atom": 7.7, "centre_eV": -2.69, "lower_mark_eV": -4.5, "upper_mark_eV": -0.8}}, "states_at_the_fermi_level_per_eV_per_atom": 0.76, "mean_states_per_eV_per_atom_in_ranges_from_the_fermi_level": {"−1.5 to 0 eV": 1.01, "−0.3 to 0 eV": 1.27, "0 to 0.3 eV": 1.04, "0 to 1.5 eV": 1.13}, "shares_at_the_fermi_level_percent": {"Co 3d": 60, "Nb 4d": 26, "Hf 5d": 6, "the rest": 8}, "states_at_the_fermi_level_per_eV_per_atom_of_its_element": {"Hf 5d": 0.57, "Nb 4d": 0.79, "Co 3d": 0.68}}, "ground_state": {"method": "r²SCAN", "program": "our DFT code", "energy_above_hull_meV_per_atom": 43, "magnetic_order": "ferromagnetic"}, "notes_on_the_results": {"notes": ["Within 1.5 eV of the Fermi level the density of states, per eV and atom and averaged over about 0.1 eV, is highest (1.43) at −0.20 eV. Within 1.5 eV of the Fermi level it is lowest (0.56) at −0.95 eV."]}, "run_times": {"this_property": ["Our DFT code, r²SCAN single point with density of states (12 atoms, 405 k-points, 2,304-point k-mesh for the density of states, spin-polarised): 2.7 min on 16 vCPUs (Intel Xeon)."]}}